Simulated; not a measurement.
{"formula": "ThIn3", "space_group": "Pm-3m", "property": "relaxed structure and formation energy", "method": {"name": "r²SCAN", "program": "our DFT code", "known_error": "On alloys and other crystals with few anions or none in our tests, it missed measured formation enthalpies by 0.05 eV per atom and volumes by 1.5% on average. Its competing phases and elements may have used one too. Put on one zero, their energies agreed within 0.13 meV per atom in nine of ten, but about one magnetic run in fifty ended in another state."}, "notes": ["A learned potential took the relaxation's first steps, and DFT finished it. No distortion of lower symmetry was looked for, except any that an order of spins or orbitals brings, so the crystal may be unstable against one.", "The values with spin–orbit coupling rest on a further run, with no atom moved. All the others leave it out. In our tests on ThN and ThTe, the coupling raised the formation energy by 0.01 eV per atom in our DFT code, but by 0.06 and 0.03 in VASP.", "The hull is built from a list of measured and predicted phases of these elements, in the same method. Most of those were relaxed by a learned potential and then loosely by DFT, which in a few left the potential's cell as it was.", "In our tests the cohesive energies of Th to Cm missed by up to 1 eV per atom.", "The states at the Fermi level are averaged over about 0.1 eV.", "The formation energy is relative to fcc Th and tetragonal In.", "Thorium has no stable isotope, so this crystal is radioactive."], "values": {"formation_energy_eV_per_atom": -0.455, "energy_above_hull_meV_per_atom": 0, "cohesive_energy_eV_per_atom": 3.74, "band_gap_eV": 0.0, "states_at_fermi_level_per_eV_per_atom": 0.57, "unenhanced_sommerfeld_coefficient_mJ_per_K2_per_mol_of_atoms": 1.33, "density_g_per_cm3": 9.08, "volume_Å3_per_atom": 26.36, "magnetic_order": "none", "formation_energy_with_spin_orbit_eV_per_atom": -0.457, "band_gap_with_spin_orbit_eV": 0.0, "states_at_fermi_level_with_spin_orbit_per_eV_per_atom": 0.59, "dimensions_of_bonding": 3, "is_polar": false, "nearest_neighbours_Å": {"Th–In": 3.34}, "neighbours": {"Th": "12 In at 3.34 Å [cuboctahedron]", "In": "4 Th at 3.34 Å and 8 In at 3.34 Å [cuboctahedron]"}, "lowest_mixture_of_other_formulas": [{"formula": "ThIn2", "space_group": "Imma", "share_of_atoms": 0.6, "formation_energy_eV_per_atom": -0.448, "structure_is_by_analogy": true}, {"formula": "ThIn7", "space_group": "Fm-3m", "share_of_atoms": 0.4, "formation_energy_eV_per_atom": -0.175, "structure_is_from": "Alexandria"}], "energy_above_that_mixture_meV_per_atom": -116}, "measured": ["Measured: density 9.25 g/cm³ (L12, 298 K, X-ray powder diffraction).", "Measured: volume 30.51 Å³/atom (diffraction)."], "structure": {"cell": {"a": 4.724}, "sites": [["Th", "1a", 0, 0, 0], ["In", "3c", 0, 0.5, 0.5]], "relaxed_in": "r²SCAN", "before_relaxation": {"source": "a calculated one from the Materials Project", "space_group": "Pm-3m", "cell": {"a": 4.728}, "sites": [["Th", "1a", 0, 0, 0], ["In", "3c", 0, 0.5, 0.5]]}}, "notes_on_the_results": {"notes": ["Learned potentials relaxed some other structures of this formula and put them higher, and DFT didn't calculate them. The nearest are in space groups I4/mmm and P6_3/mmc, and are estimated to lie about 60 and 80 meV per atom higher.", "The relaxed crystal is itself among the listed phases, one from the Materials Project, and the Materials Project or the COD lists a sample in its space group.", "No lower state came from starting with parallel or opposed spins."]}, "run_times": {"relaxation_and_ground_state": ["Our DFT code, r²SCAN single point, 8 runs: from 5 s (4 atoms, 500 k-points, light settings) to 14 s (8 atoms, 216 k-points, spin-polarised, light settings) on 4 vCPUs (AMD EPYC), summing to 66 s.", "Our DFT code, r²SCAN relaxation, 2 runs (4 atoms, 4 steps): 9 s (500 k-points) and 15 s (2,048 k-points) on 4 vCPUs (AMD EPYC).", "Our DFT code, r²SCAN single point with band energies (4 atoms, 500 k-points, bands at 85 k-points): 8 s on 4 vCPUs (AMD EPYC).", "Our DFT code, r²SCAN single point with density of states (4 atoms, 1,372 k-points): 6 s on 4 vCPUs (AMD EPYC).", "Our DFT code, r²SCAN+SOC single point with density of states (4 atoms, 1,372 k-points): 7 s on 16 vCPUs (AMD EPYC).", "Together these used 8.8 vCPU-minutes."]}}